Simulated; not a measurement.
{"formula": "Ta2NbO6", "space_group": "P4_2/mnm", "property": "electric field gradients and quadrupole couplings", "method": {"name": "r²SCAN", "program": "dft", "known_error": "In our tests on 74 crystals, none a known magnet or with a U, 83 quadrupole couplings lay typically 10% from the measured ones, but small ones can be far off, and in four salts with nearly degenerate d orbitals Fe's Mössbauer splittings were mostly 1.6 to 3 times too large."}, "notes": ["The gradients are for atoms at rest. Vzz is the tensor's principal value of largest size. A coupling is the size of eQVzz/h, for the isotope's tabulated quadrupole moment Q (Stone, IAEA, INDC(NDS)-0833, 2021). A site's number counts its element's sites in the structure's order.", "Spin–orbit coupling is left out, which can move the gradients at and beside Ta. In our tests it moved some heavy elements' by next to nothing, and Bi's in Bi₂Se₃ by over half.", "The gradients are those of the magnetic state, whose order, uneven filling of the orbitals or slight distortion can give a site a gradient or an asymmetry that the structure's symmetry forbids. Where it makes a site's atoms differ, the largest is given. An NQR line leaves out the hyperfine field of that order, which would split it.", "The remaining notes are on the crystal's structure and ground state.", "r²SCAN can choose the wrong magnetic order, or give one to a crystal that really has none."], "caution": "Some of these results are doubtful; see the notes after them.", "structure": {"cell": {"a": 4.956, "c": 8.684}, "sites": [["Ta", "4e", 0, 0, 0.3201], ["Nb", "2a", 0, 0, 0], ["O", "4f", 0.3062, 0.3062, 0], ["O", "8j", 0.2822, 0.2822, 0.3296]], "relaxed_in": "r²SCAN", "starting_structure": "a guess, made by putting other elements into another crystal's structure, and relaxing or resizing it with learned potentials"}, "values": {"sites": {"Ta": {"Vzz_1e21_V_per_m2": 9.93, "asymmetry": 0.44, "isotope": "181Ta", "quadrupole_coupling_size_MHz": 761, "highest_NQR_line_MHz": 160}, "Nb": {"Vzz_1e21_V_per_m2": 11.2, "asymmetry": 0.76, "Vzz_axis": "at right angles to c (towards a neighbouring O)", "isotope": "93Nb", "quadrupole_coupling_size_MHz": 86.7, "highest_NQR_line_MHz": 13.8}, "O1": {"Vzz_1e21_V_per_m2": 3.05, "asymmetry": 0.65, "isotope": "17O", "quadrupole_coupling_size_MHz": 1.89, "highest_NQR_line_MHz": 0.529}, "O2": {"Vzz_1e21_V_per_m2": -1.79, "asymmetry": 0.84, "isotope": "17O", "quadrupole_coupling_size_MHz": 1.11, "highest_NQR_line_MHz": 0.3}}}, "ground_state": {"method": "r²SCAN", "program": "dft", "energy_above_hull_meV_per_atom": 67, "magnetic_order": "antiferromagnetic"}, "notes_on_the_results": {"notes": ["By Löwdin's projections, Nb's d orbitals hold 3.52 electrons, and dxy + dx²−y² − (dxz + dyz)/2 − dz² is +0.65, with z along the axis of Vzz. These counts move charge from anions to cations, so they compare only between sites with like neighbours, and to about 0.03 electron. A positive imbalance makes Vzz more positive, but uneven p orbitals, which aren't counted, often outweigh it.", "Where the asymmetry is near 1, Vzz's sign and axis say little.", "The remaining notes are on the crystal's structure and ground state.", "Without a U, the gap in r²SCAN of a compound with moments on an open d shell can be several times too narrow."]}, "run_times": {"this_property": ["r²SCAN single point with electric field gradients (36 atoms, 216 k-points, spin-polarised): 3.3 min on 16 vCPUs (AMD EPYC).", "r²SCAN single point (36 atoms, 216 k-points, spin-polarised): 4.3 min on 16 vCPUs (AMD EPYC).", "Together these used 2.0 vCPU-hours."]}}